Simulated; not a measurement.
{"property": "XPS core-level shifts at a defect", "host": "α-quartz SiO₂", "formula": "SiO2", "space_group": "P3_221", "defect": "Al on a site of Si next to As on a site of Si", "symbol": "Al_Si–As_Si(0)", "charge": 0, "series": ["Core-level shifts of Al in α-quartz SiO₂", "Core-level shifts of As in α-quartz SiO₂", "Core-level shifts of the host's atoms around a guest on a site of Si next to As on a site of Si in α-quartz SiO₂"], "method": "Every value is calculated by DFT, and not measured, in the plane-wave PAW program VASP 6.6.1. The cell has 144 sites, on a lattice from r²SCAN in our DFT code, with one mean-value k-point, a cutoff of 410 eV and the PAW files Al_GW, As_GW, O and Si_GW. The start is the lowest state of this charge in an earlier search of many sites, shapes and spins, in r²SCAN and HSE06. Its relaxation is in the meta-GGA r²SCAN, as a closed shell. That state's bonds, charges and core levels are used to choose at most three atoms, within 5.5 Å of the defect. On that structure, r²SCAN, the screened hybrid HSE06 and the GGA PBEsol give each one's binding energy as the difference of two total energies (ΔSCF), without and with a whole core hole. Its electron leaves the cell, the valence electrons relax, and the atoms and the other core electrons are held. The hole has no spin, and there is no spin–orbit coupling. Such an energy holds a constant of the PAW file, so only its shift is given, from a reference in the same supercell. Our own code aligns each cell with the perfect one by its far atoms' core levels, and takes out the potential of a charged defect's images, as Kumagai and Oba's point charges (Phys. Rev. B 89, 195205) in the crystal's calculated static permittivity. Bader charges are from critic2, with the smooth valence density summed in the whole density's basins, so they can differ from all-electron ones. The warm-ups start from neutral atoms' density, which in a charged cell draws a harmless warning from VASP's mixer (BRMIX).", "definitions": "A positive shift is to a higher binding energy. It's that between two peaks of one sample, with one Fermi level, in the limit of few defects. A defect that moves the Fermi level also moves all the peaks together, which isn't counted. A charged defect's own potential is counted, with no screening by free carriers or by a nearby defect of the other sign. The initial-state part is from the Kohn–Sham core level in the ground state, and the screening part is the rest, which is negative where the electrons screen the hole better than at the reference. The final state is the one that an SCF with a closed shell reached, and there are no satellites, widths or intensities. Few atoms lie beside a dilute defect, so a shift doesn't show that its peak could be seen. A small v is a vacancy.", "lab_check": "This method missed its lab check, whose mark was a mean miss of 25%. On 36 shifts of a host's atom with one or two known bonds changed, r²SCAN's mean miss was 0.63 eV, or 56% of the measured shifts' mean size (59% in HSE06 and 52% in PBEsol). Of the 34 that were measured at 0.3 eV or more, it gave 33 the right sign and 1 almost no shift, but it gave the smaller shift of Si–H in silicon the wrong sign. All are lines of O, C, Si, Ge or As, so no metal's line was checked, and none was measured at a lone defect in a bulk crystal. They are of the same bond at a surface, at an interface or in a film, where its strain, screening and charge differ. Our shift was too large in 13 of the 14 where our defect was charged (mostly O–H), and too small in 15 of the 22 where it was neutral. On 6 shifts between two forms of a guest, mostly in heavily doped or implanted samples, r²SCAN's mean miss was 2.55 eV (89%), with every sign right. Most of that miss is from two shifts in SiO₂ between forms of opposite charge, which it made about 2.5 times too large.", "known_error": "In our tests in r²SCAN, a cell about twice as large moved 35 shifts at 16 charged defects by a mean 0.02 eV (1.5% of their mean size) and at most 0.08, and 12 shifts at 6 neutral ones by a mean 0.04 eV (6%) and at most 0.15, at a deep defect in silicon. A cutoff of 600 eV with harder PAW files for the light elements moved 20 shifts by a mean 0.01 eV (0.7%). Like atoms' core levels in the perfect cells differ by up to 0.04 eV, and mostly by under 0.01, so a shift of under 0.1 eV means little. Searching 61 defects again, with three times the random moves, found a lower state at 7 of their 183 stable charges (4%).", "notes": ["In our tests on a few gas molecules, the frozen core of this PAW file for Al put two Al 2p shifts a mean 0.15 eV (12%) off all-electron ΔSCF's in PySCF.", "This PAW file for As freezes the shallow 3d shell that holds the hole, which can put its shifts off, above all beside O or F. "], "lines": [{"line": "Al 2p", "atom": "Al1", "which": "the defect's own Al", "neighbours_in_r²SCAN": "4 O at 1.71 to 1.81 Å", "Bader_charge_in_r²SCAN_e": 2.49, "against": "the line of Al_Si(-1) in the same crystal", "shift_eV": {"r²SCAN": 1.3, "HSE06": 1.31, "PBEsol": 1.27}, "agreement_between_methods": "The three methods agree on the sign. They span 0.04 eV, or 3% of their mean size.", "parts_in_r²SCAN_eV": {"initial_state": 1.33, "screening": -0.03}, "alignment_and_images_included_in_r²SCAN_eV": 0.75, "reference_sites_in_r²SCAN": [{"neighbours": "4 O at 1.73 Å", "Bader_charge_e": 2.49}]}, {"line": "As 3d", "atom": "As2", "which": "the defect's own As", "neighbours_in_r²SCAN": "4 O at 1.64 to 1.70 Å", "Bader_charge_in_r²SCAN_e": 2.81, "against": "the line of As_Si(+1) in the same crystal", "shift_eV": {"r²SCAN": -1.25, "HSE06": -1.27, "PBEsol": -1.21}, "agreement_between_methods": "The three methods agree on the sign. They span 0.06 eV, or 5% of their mean size.", "parts_in_r²SCAN_eV": {"initial_state": -1.29, "screening": 0.04}, "alignment_and_images_included_in_r²SCAN_eV": -0.74, "reference_sites_in_r²SCAN": [{"neighbours": "4 O at 1.68 Å", "Bader_charge_e": 2.83}]}, {"line": "O 1s", "atom": "O3", "which": "the O whose bonds the defect changes most, or one of several such, which is on or near a site of its own, 1.6 Å from the nearest part of the defect", "neighbours_in_r²SCAN": "1 As at 1.64 Å and 1 Al at 1.81 Å", "Bader_charge_in_r²SCAN_e": -1.25, "against": "the line of O in the perfect crystal", "shift_eV": {"r²SCAN": 0.21, "HSE06": 0.26, "PBEsol": 0.19}, "agreement_between_methods": "The three methods agree on the sign. They span 0.07 eV, or 32% of their mean size.", "parts_in_r²SCAN_eV": {"initial_state": 0.78, "screening": -0.57}, "alignment_and_images_included_in_r²SCAN_eV": 0.0, "reference_sites_in_r²SCAN": [{"neighbours": "2 Si at 1.61 to 1.62 Å", "Bader_charge_e": -1.62}]}], "structure_in_r²SCAN": {"shape": "One Al lies on a 4-fold site of Si, with 4 O at 1.71 to 1.81 Å. One As lies on a 4-fold site of Si, with 4 O at 1.64 to 1.70 Å. Those two atoms are 3.18 Å apart.", "largest_force_eV_per_Å": 0.03, "triplet_above_the_closed_shell_at_this_structure_and_k_point_eV": 5.68, "nearest_and_most_shifted_atoms": {"columns": "atom, x, y and z (Å from the defect's middle), Bader charge (e), and initial-state shift (eV; Al 2p, As 3d, O 1s and Si 2p) from its own site in the perfect crystal, or for one of the defect's own atoms from its reference", "rows": ["Al1 -0.472 1.192 0.939 +2.49 +1.33", "As2 0.472 -1.192 -0.939 +2.81 -1.29", "O3 -0.534 -0.004 -0.419 -1.25 +0.78", "O4 -0.476 -2.463 -1.515 -1.35 +1.50", "O5 1.491 -1.778 0.281 -1.34 +1.52", "O6 1.491 -0.696 -2.203 -1.34 +1.55", "O7 -1.071 2.625 0.231 -1.61 -1.29", "O8 1.158 1.285 1.453 -1.61 -1.20", "O9 -1.484 0.541 2.161 -1.61 -1.30", "Si10 2.031 0.766 2.673 +3.22 -0.58", "Si11 -2.951 0.771 2.711 +3.23 -0.64", "Si12 1.982 0.788 -2.777 +3.23 +0.52", "Si13 -2.016 3.111 -0.944 +3.22 -0.62", "Si14 1.972 -3.248 0.880 +3.23 +0.55", "Si15 -0.495 -3.563 -2.759 +3.23 +0.53", "O16 2.049 1.829 -1.557 -1.61 +0.28"]}, "references": {"Al_Si(-1)": "One Al lies on a 4-fold site of Si, with 4 O at 1.73 Å.", "As_Si(+1)": "One As lies on a 4-fold site of Si, with 4 O at 1.68 Å."}, "primitive_cell_Å": ["4.9192 0.0000 0.0000", "-2.4596 4.2602 0.0000", "0.0000 0.0000 5.4160"], "supercell_matrix": [[-2, 1, 0], [-2, -3, 0], [2, 1, 2]], "nearest_image_Å": 13}, "run_times": ["r²SCAN relaxation in VASP, with core levels and a triplet's single point (144 atoms): 939 s on 16 vCPUs (AMD EPYC).", "r²SCAN relaxation of the perfect cell in VASP, with core levels and Bader charges (144 atoms): 271 s on 16 vCPUs (Intel Xeon).", "r²SCAN relaxation in VASP, with core levels, a triplet's single point and Bader charges, 2 runs (144 atoms): 1,072 to 1,133 s each on 16 vCPUs (AMD EPYC).", "r²SCAN single point in VASP, and its Bader charges in critic2, 4 runs (144 atoms): 191 to 260 s each on 16 vCPUs (AMD EPYC, Intel Xeon).", "r²SCAN single points without a core hole and with each, in VASP, from a semilocal warm-up, 4 runs (144 atoms): 248 to 531 s each on 16 vCPUs (AMD EPYC).", "HSE06 single point without a core hole, in VASP, from a semilocal warm-up, 4 runs (144 atoms): 505 to 873 s each on 16 vCPUs (AMD EPYC).", "HSE06 single point with a core hole, in VASP, from a semilocal warm-up, 6 runs (144 atoms): 618 to 1,052 s each on 16 vCPUs (AMD EPYC, Intel Xeon).", "PBEsol single points without a core hole and with each, in VASP, from a semilocal warm-up, 4 runs (144 atoms): 157 to 294 s each on 16 vCPUs (AMD EPYC, Intel Xeon).", "PBEsol single point without a core hole, in VASP, from a semilocal warm-up (144 atoms): 74 s on 16 vCPUs (Intel Xeon)."]}